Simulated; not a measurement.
{"series": "Sc(acac)2* → Sc(acac)* + acac* (acac is acetylacetonate, C5H7O2), on the clean faces of conductors", "what_changes": "the face", "about": "These values are gathered from the members' own records, and the series may have further members that aren't given here. A pair of members is compared in the methods that have both. The methods disagree on it if two put it in opposite orders, each by more than any stated margin, and it's otherwise too close to tell if one is within that margin. Signs are counted likewise. A percentage is null where the mean size is within the margin. Agreement between methods doesn't show that they're right.", "quantities": [{"quantity": "the reaction's energy, in eV", "methods_and_checks": ["Plane-wave PAW DFT. rev-vdW-DF2 made the structures and vibrations, from starts that learned potentials proposed, and r²SCAN+rVV10, optB88-vdW and RPBE are single points on those structures. optB88-vdW is close kin to rev-vdW-DF2, so their agreement shows little, and RPBE has no dispersion, so it binds large fragments too weakly. A star marks what is adsorbed. Each fragment is alone in its cell on a clean face, where a film that grows is crowded and rough. Energies are electronic, with no zero-point energy unless they say so. Against 9 binding energies of H, O and small molecules on Ru, Rh and Ir, derived from measurements, the mean absolute error was 0.33 eV (29% of the mean size) in rev-vdW-DF2, 0.49 (43%) in r²SCAN+rVV10, 0.33 (29%) in optB88-vdW and 0.29 (25%) in RPBE. In rev-vdW-DF2, all of them were too strong. RPBE's error is mostly that of NH₃ and two alkanes, which it binds too weakly or not at all. In rev-vdW-DF2, 7 differences between them of over 0.2 eV (0.61 on average) were 25% off, and 100% had the right sign. So rev-vdW-DF2 missed our pass mark (0.2 eV and 25%, with differences under 50% off and 85% right in sign). Trends between faces are barely tested. No measured case had a halogen, a precursor or a large ligand, or was on Mo or a compound. In all 26 whole reactions that were checked against tabulated enthalpies (of metal halides, carbonyls and RuO₄), all four methods put the way from the gaseous precursor to the film too far uphill, by a mean 1.6 to 1.9 eV a molecule (47% to 57% of the mean size). Their spread doesn't show this error, and how it's shared among the steps is unknown."], "members": [{"member": "Al₃Sc(111)", "rev-vdW-DF2": 0.62, "r²SCAN+rVV10": 0.66, "optB88-vdW": 0.67, "RPBE": -0.34}, {"member": "ScSi(010)", "rev-vdW-DF2": 1.85, "r²SCAN+rVV10": 1.86, "optB88-vdW": 1.95, "RPBE": 1.67}], "agreement": {"margin": 0.05, "all methods but RPBE": {"on_each_member's_sign": {"agree": 2, "disagree": 0}, "on_each_pair's_order": {"agree": 1, "disagree": 0}}, "all methods": {"on_each_member's_sign": {"agree": 1, "disagree": 1}, "on_each_pair's_order": {"agree": 1, "disagree": 0}}, "r²SCAN+rVV10 against rev-vdW-DF2": {"on_each_member's_sign": {"agree": 2, "disagree": 0}, "on_each_pair's_order": {"agree": 1, "disagree": 0}, "mean_difference": 0.025, "mean_absolute_difference_as_percent_of_the_mean_size": 2.0, "mean_absolute_difference_in_changes_between_members_as_percent_of_their_mean_size": 2.4}, "optB88-vdW against rev-vdW-DF2": {"on_each_member's_sign": {"agree": 2, "disagree": 0}, "on_each_pair's_order": {"agree": 1, "disagree": 0}, "mean_difference": 0.075, "mean_absolute_difference_as_percent_of_the_mean_size": 6.1, "mean_absolute_difference_in_changes_between_members_as_percent_of_their_mean_size": 4.1}, "RPBE against rev-vdW-DF2": {"on_each_member's_sign": {"agree": 1, "disagree": 1}, "on_each_pair's_order": {"agree": 1, "disagree": 0}, "mean_difference": -0.57, "mean_absolute_difference_as_percent_of_the_mean_size": 46.2, "mean_absolute_difference_in_changes_between_members_as_percent_of_their_mean_size": 63.4}}}, {"quantity": "the barrier, as the rise from the reactants to the highest of them, the top and the products, in eV", "methods_and_checks": ["Plane-wave PAW DFT. rev-vdW-DF2 made the structures and vibrations, from starts that learned potentials proposed, and r²SCAN+rVV10, optB88-vdW and RPBE are single points on those structures. optB88-vdW is close kin to rev-vdW-DF2, so their agreement shows little, and RPBE has no dispersion, so it binds large fragments too weakly. A star marks what is adsorbed. Each fragment is alone in its cell on a clean face, where a film that grows is crowded and rough. Energies are electronic, with no zero-point energy unless they say so. Against 15 barriers of small molecules on Ru, Rh, Ir and NiAl, derived from measurements (three are those of functionals that match molecular beams, one of them RPBE), the mean absolute error was 0.41 eV (46% of the mean size) in rev-vdW-DF2, 0.50 (55%) in r²SCAN+rVV10, 0.35 (39%) in optB88-vdW and 0.16 (18%) in RPBE. On average rev-vdW-DF2 put the 7 from the gas 0.56 eV (77%) too low, the 5 splittings on the surface 0.29 eV (31%) too low and the 3 recombinations 0.28 eV (22%) too high. In rev-vdW-DF2, 29 differences between them of over 0.2 eV (0.87 on average) were 58% off, and 86% had the right sign. So rev-vdW-DF2 missed our pass mark (0.2 eV and 25%, with differences under 50% off and 85% right in sign). RPBE met it. Trends between faces are barely tested. No measured case had a halogen, a precursor or a large ligand, or was on Mo or a silicide. In all 26 whole reactions that were checked against tabulated enthalpies (of metal halides, carbonyls and RuO₄), all four methods put the way from the gaseous precursor to the film too far uphill, by a mean 1.6 to 1.9 eV a molecule (47% to 57% of the mean size). Their spread doesn't show this error, and how it's shared among the steps is unknown."], "members": [{"member": "Al₃Sc(111)", "rev-vdW-DF2": 0.76, "r²SCAN+rVV10": 0.83, "optB88-vdW": 0.76, "RPBE": 0.06}, {"member": "ScSi(010)", "note": "On the lowest proposed path DFT couldn't converge this step's saddle, so the barrier is only an estimate, which may be too high or too low.", "rev-vdW-DF2": 2.0, "r²SCAN+rVV10": 2.19, "optB88-vdW": 2.05, "RPBE": 1.88}], "agreement": {"margin": 0.05, "all methods but RPBE": {"on_each_member's_sign": {"agree": 2, "disagree": 0}, "on_each_pair's_order": {"agree": 1, "disagree": 0}}, "all methods": {"on_each_member's_sign": {"agree": 2, "disagree": 0}, "on_each_pair's_order": {"agree": 1, "disagree": 0}}, "r²SCAN+rVV10 against rev-vdW-DF2": {"on_each_member's_sign": {"agree": 2, "disagree": 0}, "on_each_pair's_order": {"agree": 1, "disagree": 0}, "mean_difference": 0.13, "mean_absolute_difference_as_percent_of_the_mean_size": 9.4, "mean_absolute_difference_in_changes_between_members_as_percent_of_their_mean_size": 9.7}, "optB88-vdW against rev-vdW-DF2": {"on_each_member's_sign": {"agree": 2, "disagree": 0}, "on_each_pair's_order": {"agree": 1, "disagree": 0}, "mean_difference": 0.025, "mean_absolute_difference_as_percent_of_the_mean_size": 1.8, "mean_absolute_difference_in_changes_between_members_as_percent_of_their_mean_size": 4.0}, "RPBE against rev-vdW-DF2": {"on_each_member's_sign": {"agree": 2, "disagree": 0}, "on_each_pair's_order": {"agree": 1, "disagree": 0}, "mean_difference": -0.41, "mean_absolute_difference_as_percent_of_the_mean_size": 29.7, "mean_absolute_difference_in_changes_between_members_as_percent_of_their_mean_size": 46.8}}}]}